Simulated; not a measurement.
{"formula": "VO(PO4)", "space_group": "Cc", "property": "spontaneous polarisation and its reversal", "method": {"name": "r²SCAN, by the Berry phase along a path from a relaxed non-polar structure, at 0 K", "program": "The DFT code, with our own scripts for that structure, the path, the branch and the barrier", "known_error": "In our tests on 22 ferroelectric phases, the polarisation at 0 K was typically 28% from the one measured at finite temperature and usually too high, by half or more in all five with barriers under 5 meV per atom. At worst it was 6.6 times the measured one in SrBi₂Ta₂O₉ and 3.5 times in Sn₂P₂S₆, or 1.9 and 2.3 times other published values, which we took up only after seeing those misses. No measurement tests the barrier or the field."}, "notes": ["The polarisation is the change from the reference, a non-polar structure halfway to the reversed crystal, on the one branch that the Berry phase follows over 6 points of a path from there to the crystal, which are interpolated and not relaxed. It is the charge that this route carries, and one that moves other atoms, or turns whole molecules, can give another size or the opposite sign.", "The components add as vectors along the cell's oblique axes, and so aren't projections.", "The reference was relaxed with its symmetry held, and is given with its own axes, origin and order of sites.", "The shifts of the crystal's sites run from the reference to the crystal, and are measured from the mean of the O atoms.", "The reference is the top of the path. Another route could be easier.", "The ideal field comes from the path's steepest slope of the energy against the polarisation, with the whole crystal turning over at once. Real crystals switch at far lower fields, by moving the walls between domains, if they don't break down first.", "Of five far references that were found, DFT was given only the one that a learned potential, PET-OMat, chose after relaxing each itself. No value here is the potential's.", "The remaining notes are on the crystal's structure and ground state.", "In our tests on thirteen oxides of pentavalent V, the gap in r²SCAN was from 13% narrower than the measured one to 30% wider, and more often wider."], "caution": "Some of these results are doubtful; see the notes after them.", "values": {"spontaneous_polarisation_μC_per_cm2": 66.2, "switching_barrier_upper_bound_meV_per_atom": 73.3, "polar_well_depth_upper_bound_meV_per_atom": 73.3, "ideal_switching_field_upper_bound_MV_per_cm": 27.7, "its_components_along_the_axes_μC_per_cm2": {"a": 61.6, "c": 63.6}, "quanta_between_branches_μC_per_cm2": {"a": 70.9, "c": 71.0}, "shifts_along_the_polarisation_Å": {"V": 0.35, "P": 0.04, "O1": 0.17, "O2": -0.04, "O3": -0.08, "O4": 0.01, "O5": -0.06}, "reference_band_gap_eV": 1.48, "reference_energy_above_the_crystal_meV_per_atom": 73.3, "reference_structure": {"space_group": "C2/c", "cell": {"a": 7.15, "b": 7.189, "c": 6.976, "beta": 118.99}, "sites": [["V", "4a", 0, 0, 0], ["P", "4e", 0, 0.3761, 0.25], ["O", "4e", 0, 0.9405, 0.25], ["O", "8f", 0.0005, 0.2519, 0.4304], ["O", "8f", 0.1964, 0.4989, 0.8482]]}}, "structure": {"cell": {"a": 7.241, "b": 6.946, "c": 7.253, "beta": 116.2}, "sites": [["V", "4a", 0, 0.2308, 0], ["P", "4a", 0.2084, 0.3753, 0.7094], ["O", "4a", 0.0482, 0.4936, 0.0433], ["O", "4a", 0.0989, 0.2445, 0.7983], ["O", "4a", 0.1932, 0.1548, 0.1932], ["O", "4a", 0.3059, 0.2461, 0.6056], ["O", "4a", 0.3739, 0.4956, 0.8789]], "relaxed_in": "r²SCAN", "starting_structure": "a calculated one from the Materials Project"}, "ground_state": {"method": "r²SCAN", "program": "dft", "energy_above_hull_meV_per_atom": 0, "magnetic_order": "none"}, "notes_on_the_results": {"notes": ["The path has a gap at every point that was calculated.", "The search went on to far references, which take a large shear, or a shift of over 1.2 Å for some atom or 0.56 Å as a root mean square. Their paths' values are printed only for comparison, since a real crystal may well not switch by so long a route.", "A far one, in space group C2/c, lies 332 meV per atom above the crystal. Its unrelaxed path's barrier is 707 meV per atom, and it carries 141 μC/cm²."]}, "run_times": {"this_property": ["r²SCAN relaxation, 3 runs (14 atoms): from 6 s (64 k-points, 2 steps) to 15 s (75 k-points, 17 steps) on 16 vCPUs (AMD EPYC), summing to 32 s.", "r²SCAN relaxation (14 atoms, 75 k-points, 2 steps): 8 s on 4 vCPUs (AMD EPYC).", "r²SCAN single point, 2 runs (14 atoms): 14 s (243 k-points) and 17 s (320 k-points) on 4 vCPUs (AMD EPYC).", "r²SCAN single point with band energies, 2 runs (14 atoms): 8 s (75 k-points, bands at 153 k-points) and 10 s (64 k-points, bands at 108 k-points) on 16 vCPUs (AMD EPYC).", "r²SCAN single point with band energies, 3 runs (14 atoms): from 10 s (64 k-points, bands at 19 k-points) to 12 s (75 k-points, bands at 44 k-points) on 4 vCPUs (AMD EPYC), summing to 33 s.", "r²SCAN single point with Berry-phase polarisation, 15 runs (14 atoms, 245 k-points): 35 to 65 s each on 4 vCPUs (AMD EPYC), summing to 14 min.", "The learned potential PET-OMat, screening of polarisation-switching paths (14 atoms, 5 paths): 45 s on 4 vCPUs (AMD EPYC).", "Together these used 78 vCPU-minutes."]}}